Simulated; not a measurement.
{"formula": "BaAs2P", "space_group": "C2/m", "property": "electronic permittivity and Born charges", "method": {"name": "HSE06 perturbation theory, with the ions held, on the structure from r²SCAN+rVV10", "program": "dft", "known_error": "In our tests of HSE06 on 19 crystals without moments, the electronic permittivity was typically 2% from the measured one, and at worst 35% too low."}, "notes": ["Those differ slightly, which adds to the error of any difference between the runs, and can by itself fail a check.", "The structure's stability wasn't tested in HSE06."], "caution": "Some of these results are doubtful; see the notes after them.", "values": {"electronic_permittivity": null, "refractive_index": null, "principal_refractive_indices": null, "birefringence": null, "reflectance_below_the_gap": null, "electronic_polarisability_Å3_per_formula_unit": null, "electronic_permittivity_tensor": null, "born_charges_e": null}, "structure": {"cell": {"a": 11.794, "b": 7.95, "c": 4.952, "beta": 113.24}, "sites": [["Ba", "4i", 0.173, 0, 0.3244], ["As", "8j", 0.0922, 0.2627, 0.7281], ["P", "4i", 0.4064, 0, 1.0011]], "relaxed_in": "r²SCAN+rVV10", "starting_structure": "a calculated one, made by putting other elements into a structure from the Materials Project or the Crystallography Open Database and relaxing it with the learned potential PET-OMat"}, "ground_state": {"method": "r²SCAN+rVV10", "program": "dft", "energy_above_hull_meV_per_atom": 11, "magnetic_order": "none"}, "notes_on_the_results": {"notes": ["The numbers that follow are only as calculated, and are too unsure to count as results. The response to a field didn't converge with the k-points of our usual mesh, and no finer one was run.", "Electronic permittivity ε∞, with the ions held: 9.04 along b, and from 8.16 to 9.49 in the plane of a and c, with a mean of 8.90. Well below the gap and above the vibrations, the mean gives a refractive index of 2.983, and the birefringence is 0.224.", "Born charges in e, as means over directions: Ba +2.87 (principal values +2.50, +3.05 and +3.07), As −1.38 (principal values −1.78, −1.59 and −0.78), P −0.11 (principal values −0.91, +0.12 and +0.47).", "Where the gap without exact exchange is narrow or closed, as it is here, HSE06's electronic permittivity can be far off.", "The remaining notes are on the crystal's structure and ground state.", "At its size, the gap in r²SCAN+rVV10 is typically 20 to 40% too narrow, by our tests, and can be under half the real one."]}, "run_times": {"this_property": ["HSE06 single point (8 atoms, 36 k-points): 15 s on 16 vCPUs (AMD EPYC).", "HSE06 DFPT permittivity and Born charges with their ground state (8 atoms, 36 k-points): 15 min on 16 vCPUs (AMD EPYC).", "r²SCAN DFPT permittivity and Born charges with their ground state (8 atoms, 36 k-points): 52 s on 16 vCPUs (AMD EPYC).", "r²SCAN DFPT permittivity and Born charges with their ground state (8 atoms, 120 k-points, further k-points of its own for the field's response): 4 s on one H100 GPU.", "Together these used 4.4 vCPU-hours and 4 s of an H100."]}}